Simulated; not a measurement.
{"formula": "Mn2FeGeC", "space_group": "C2/m", "property": "plasma frequency and Fermi velocity", "method": {"name": "r²SCAN", "program": "The DFT code and BoltzTraP2 26.3.1", "known_error": "In our tests on 28 metals, its plasma frequencies missed the measured ones by 13% in the median and were mostly too high, most of all in the magnets Fe and FeSn, at 1.7 and 2.6 times the measured."}, "notes": ["BoltzTraP2 interpolated the bands from 476 irreducible k-points. The sums over the Fermi surface are at 300 K, without spin–orbit coupling. The plasma frequency is Drude's, unscreened. All electrons are taken to have one mean free path λ, which isn't calculated. Correlations that make electrons heavier are left out.", "These are the figures of the magnetic order that is given, and can change much with that order.", "The remaining notes are on the crystal's structure and ground state.", "r²SCAN puts the magnetic metals Cr, Fe and Co too low in energy beside many of their compounds, so one that has been made can seem unstable, most of all where that element is among its competing phases.", "r²SCAN can give a metal moments that are too large, or that the real one lacks, and can choose the wrong order."], "structure": {"cell": {"a": 5.681, "b": 5.62, "c": 3.851, "beta": 94.42}, "sites": [["Mn", "4e", 0.25, 0.25, 0], ["Fe", "2c", 0, 0, 0.5], ["Ge", "2d", 0, 0.5, 0.5], ["C", "2a", 0, 0, 0]], "relaxed_in": "r²SCAN", "starting_structure": "a calculated one from the Alexandria database"}, "values": {"plasma_frequency_eV": 3.11, "rms_fermi_velocity_1e5_m_per_s": 3.48, "resistivity_times_mean_free_path_1e-16_ohm_m2": 18.9, "lowest_plasma_frequency_eV": 2.78, "highest_plasma_frequency_eV": 3.59, "resistivity_times_mean_free_path_along_best_axis_1e-16_ohm_m2": 14.2, "resistivity_times_mean_free_path_along_worst_axis_1e-16_ohm_m2": 22.7}, "ground_state": {"method": "r²SCAN", "program": "dft", "energy_above_hull_meV_per_atom": 69, "magnetic_order": "antiferromagnetic"}, "notes_on_the_results": {"notes": ["The plasma frequency is 3.59 eV at 26° from the normal to the ab plane, 2.91 along b and 2.78 at 7° from [10−1], with a root mean square of 3.11. On their own k-mesh, these sums have 0.38 states per eV and atom at the Fermi level.", "The resistivity times λ is 14.2 × 10⁻¹⁶ Ω m² at 26° from [101] and 22.7 across that direction, with a harmonic mean of 18.9.", "The remaining notes are on the crystal's structure and ground state.", "The crystal's relaxation began in space group P4/mmm with 5 atoms in the primitive cell, and didn't keep that symmetry."]}, "run_times": {"this_property": ["r²SCAN single point with band energies, 3 runs (10 atoms, 9×9×9 k-mesh, spin-polarised): from 22 s (bands at 172 k-points) to 28 s (bands at 320 k-points) on 16 vCPUs (AMD EPYC), summing to 77 s.", "BoltzTraP2, band interpolation and Boltzmann transport, 2 runs (10 atoms, 10 bands): 5 s (476 irreducible k-points) and 6 s (172 irreducible k-points) on 4 vCPUs (AMD EPYC).", "Together these used 21 vCPU-minutes."]}}